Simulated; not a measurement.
{"formula": "NbPt8Al2", "space_group": "C2/m", "property": "optical response and colour of a metal", "method": {"name": "r²SCAN", "program": "dft", "known_error": "In our tests on 21 metals, its reflectance near 633 nm missed the measured one by 4 percentage points in the median, but by 19 to 28 in copper, TiN and AuAl₂, and in an earlier test by 38 in VN."}, "notes": ["The spectrum is that of independent particles, without local fields or spin–orbit coupling. The free electrons' damping isn't calculated, but taken as 0.1 eV. The transitions between bands are smeared by 0.1 eV, and their lifetimes, which would smooth peaks and dips, are left out.", "A reflectance is a flat surface's at normal incidence, and the colour is that of its mirror reflection in daylight. They and ε are means over polarisations. The film is free-standing and has that mean ε, and the sunlight is AM1.5G. The sphere is far smaller than the wavelength, and a value for a range is a mean over photon energy.", "The lowest plasmon is taken as the first energy at which ε₁ rises through zero with an ε₂ under 2, or under 5 if that zero is sharp."], "values": {"unscreened_plasma_energy_of_free_electrons_eV": 2.99, "least_unscreened_plasma_energy_over_polarisations_eV": 2.46, "polarisation_of_plasmon_and_onset": "in the direction in which the crystal conducts best", "lowest_plasmon_eV": null, "interband_onset_eV": null, "reflectance_percent": {"450 nm": 60, "550 nm": 60, "633 nm": 58, "650 nm": 57}, "permittivity_at_633_nm": {"ε1": 8.8, "ε2": 33}, "interband_ε2": {"0.5 eV": 87, "0.75 eV": 47, "1 eV": 35, "1.25 eV": 31, "1.5 eV": 29, "2 eV": 33, "3 eV": 21, "5 eV": 7.2}, "colour_CIELAB": {"L*": 82, "a*": -1, "b*": 0, "C*": 1}, "sunlight_absorbed_by_an_opaque_piece_percent": 40, "daylight_through_a_10_nm_film_percent": 13, "width_of_hyperbolic_range_eV": 0.0, "absorption_of_a_small_sphere_in_water_um2_per_um3": {"400 to 700 nm": 9.7, "700 to 1350 nm": 4.0}, "mean_interband_ε2_from_800_to_2500_nm": 42}, "structure": {"cell": {"a": 13.972, "b": 4.006, "c": 6.327, "beta": 109.79}, "sites": [["Nb", "2a", 0, 0, 0], ["Pt", "4i", 0.1091, 0, 0.4594], ["Pt", "4i", 0.1798, 0, 0.9309], ["Pt", "4i", 0.3541, 0, 0.8009], ["Pt", "4i", 0.4578, 0, 0.274], ["Al", "4i", 0.2827, 0, 0.3506]], "relaxed_in": "r²SCAN", "starting_structure": "a calculated one from the Alexandria database"}, "ground_state": {"method": "r²SCAN", "program": "dft", "energy_above_hull_meV_per_atom": 68, "magnetic_order": "none"}, "notes_on_the_results": {"notes": ["The free electrons' plasma energy is 2.99 eV (3.3 at 21° from c, 3.2 along b and 2.5 at 40° from a). The plasmon is given for light polarised in the direction in which the crystal conducts best. That polarisation's ε₁ first rises through zero at 0.98 eV, but with an ε₂ of 36 that is too damped to count as a plasmon. That polarisation has no plasmon up to 24 eV.", "For light polarised in the direction in which the crystal conducts best, the ε₂ of the transitions between bands is already over 1 at 0.3 eV, the lowest energy that is looked at, so no onset is given.", "At 633 nm, depending on the polarisation, the reflectance runs from 57 to 59%, a contrast of 3 points by the unrounded values.", "The absorption of a small sphere of it in water has no strong, clear peak between 0.5 and 5 eV, but rises to 70 μm² per μm³ by 5 eV. The sphere's plasmon needs ε₁ near −3.5 and a small ε₂.", "From 6.89 eV to 7.83 eV, ε₁ is negative for one polarisation and positive for another, and that is the widest of several such stretches. But to count as hyperbolic it has to be larger in size than ε₂ in both, and no such range is 0.05 eV wide. Within that stretch it comes nearest at 7.08 eV, where ε is −1.2 + 6.0i at 14° from c and 0.24 + 5.9i along b."]}, "run_times": {"this_property": ["r²SCAN single point with independent-particle optics (11 atoms, 432 k-points, 179 bands, k·p interpolation between the k-points): 1.7 min on 16 vCPUs (Intel Xeon)."]}}